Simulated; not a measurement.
{"title": "Infrared bands of the groups that end GaN(10-10), with one NH₂ on each top Ga and one H on each top N", "sort": "a face's ending", "surface": "GaN(10-10), with one NH₂ on each top Ga and one H on each top N", "series": [{"series": "faces that are ended with NHₓ", "what_changes": "the surface", "here": "GaN(10-10), with one NH₂ on each top Ga and one H on each top N"}], "method": {"structures": "The slab was cut from the bulk crystal, with 4 bilayers and the same ending on its back. That and the lowest 2 bilayers are held. The best arrangements from annealing with the learned potential PET-MAD-S were at most 0.01 eV lower in DFT. r²SCAN+rVV10 in our DFT code relaxed the slab. The periodic cell is 10.85 by 10.35 Å at 118°, with about 10 Å of vacuum along z. For this record each method relaxed all but the 72 held atoms again, in that same cell, by our quasi-Newton optimiser on VASP's forces, to 0.015 eV/Å unless a doubt says otherwise.", "dft": "Plane-wave PAW DFT in VASP 6.6.1, with a cutoff of 520 eV, the Γ point alone, Gaussian smearing of 0.01 eV, a dipole correction, and no spin unless a note says so. A value is r²SCAN+rVV10's unless it names another method.", "vibrations": "Each method's force constants are from central differences of its forces, at ±0.03 Å, or ±0.015 Å for an H on C, N, O, F or another H. Only the atoms whose positions are listed move: the top's ending groups, and usually the atoms that hold them. The others are held in place, and atoms that a translation of the slab relates share their constants.", "bands": "A band gathers nearby modes with one assignment, and gives their summed intensity and their mean wavenumber, weighted by the intensities of r²SCAN+rVV10's modes. Another method's modes, and those with every moving H replaced by D, are matched by overlap, and left out where that is poor. Modes under 300 cm⁻¹ aren't given, nor the slab's own, nor most that are dark because like groups move out of phase. A band's coupling is the kinetic energy that the held neighbours would have as free masses, as a share of its own. It's stated from 4%, where the band is less sure, and the band is left out from 8%, or from 30% for a ligand's own motion. Some that are given still lie among the slab's own phonons, and would mix with them.", "assignments": "Our code makes the assignments, by each bond's share of the potential energy and the bends' kinetic energies. Shares are rough for bends, and for bonds in a ring or a bridge, so a name with a share under half is unsure too. “On” lists a group's bonded neighbours, and a dash says nothing of a bond's order. Symmetric and antisymmetric compare a bridge's bonds to like atoms, and otherwise the like bonds of the atom that is named first. A group is called hydrogen-bonded if its H points towards a C, N, O or F within 2.2 Å, and weakly so within 2.6 Å. Those limits are 2.3 and 2.9 Å for a heavier chalcogen or halogen, and 1.8 and 2.05 Å for a hydride. A force constant is the Cartesian one between the bond's two atoms, along the bond, and not a valence one.", "intensities": "An intensity is the usual double-harmonic one, per mole of cells, for only the named directions of the field. The normal one is from the slope of the whole cell's dipole, so it includes the slab's screening, and is that for a field in the vacuum. That slope is found from the forces in fields of ±0.1 V/Å. The in-plane one sums both directions, from PBEsol's Born charges by perturbation theory, with no dipole correction. These are rough on so few k-points, and what their sum misses zero by is taken off the slab's own heavy atoms. ", "anharmonicity": "“With anharmonicity” is an estimate for stretches of H, which takes each bond as a Morse oscillator whose exponent is from DFT's forces at ±0.06 Å, with one exponent for all of a carbon's H. It's rough for hydrogen-bonded groups."}, "known_errors": ["Against 31 measured bands of groups on semiconductors, r²SCAN+rVV10's wavenumbers (with anharmonicity for stretches of H, and otherwise harmonic) are a median 0.6% off, or 12 cm⁻¹, with 12 too high. 30 are within 6%, and the worst is 7% off. Of 23 differences of 20 cm⁻¹ or more between like bands, 23 have the right sign, and their median error is 30%. That passed our marks, which were a median of 2.5%, nine in ten within 6%, four signs in five, and differences to 50%.", "Intensities weren't checked on surfaces. In 21 measured bands of 8 small gases, r²SCAN+rVV10's are a median 18% off, and lie between 0.7 and 1.6 times the measured ones, which are themselves unsure by 10 to 20%.", "On 10 structures, letting one more shell of atoms move moved the bands above 1200 cm⁻¹ by a median of under 0.1% (at most 0.9%), and moved or split the lower ones by a median 0.7% (at most 7.4%). The former's intensities of over 10 km/mol changed by a median of under 1% (at most 87%).", "On 10 structures, a cutoff of 800 eV with finer grids (or on a metal a finer k-mesh and semicore shells) moved the bands above 1200 cm⁻¹ by a median 0.4% (at most 0.9%), and moved or split the lower ones by a median 0.2% (at most 2.1%). The former's intensities of over 10 km/mol changed by a median 3% (at most 25%).", "Wavenumbers are unscaled, and are for this one structure at rest, with its periodic images moving in phase. Overtones, Fermi resonances, line widths, temperature, other conformers and sites, and coupling to groups that are held are all left out."], "on_this_surface": {"moving_atoms": "Ga₆N₁₂H₁₈", "modes_given": "65 of 108", "bands": [{"assignment": "antisymmetric N–H stretch of weakly hydrogen-bonded NH₂ on Ga", "at": "N97 N100 N103 N106 N109 N112", "modes": 6, "harmonic_per_cm": {"r²SCAN+rVV10": 3512, "rev-vdW-DF2": 3405, "PBEsol": 3434}, "with_anharmonicity_per_cm": 3351, "harmonic_with_D_per_cm": 2581, "normal_intensity_km_per_mol": {"r²SCAN+rVV10": 0.4, "rev-vdW-DF2": 0.2, "PBEsol": 1.1}, "in_plane_intensity_km_per_mol": {"PBEsol": 160}, "bond_Å": {"r²SCAN+rVV10": 1.017, "rev-vdW-DF2": 1.026, "PBEsol": 1.027}, "force_constant_eV_per_Å2": 40.3}, {"assignment": "symmetric N–H stretch of weakly hydrogen-bonded NH₂ on Ga", "at": "N97 N100 N103 N106 N109 N112", "modes": 6, "harmonic_per_cm": {"r²SCAN+rVV10": 3390, "rev-vdW-DF2": 3280, "PBEsol": 3267}, "range_per_cm": [3390, 3407], "with_anharmonicity_per_cm": 3222, "harmonic_with_D_per_cm": 2456, "normal_intensity_km_per_mol": {"r²SCAN+rVV10": 0.1, "rev-vdW-DF2": 0.0, "PBEsol": 0.0}, "in_plane_intensity_km_per_mol": {"PBEsol": 1100}, "bond_Å": {"r²SCAN+rVV10": 1.019, "rev-vdW-DF2": 1.029, "PBEsol": 1.032}, "force_constant_eV_per_Å2": 39.2, "hydrogen_bond": "2.25 Å from H to N"}, {"assignment": "N–H stretch of weakly hydrogen-bonded NH on three Ga", "at": "N91 N92 N93 N94 N95 N96", "modes": 6, "harmonic_per_cm": {"r²SCAN+rVV10": 3331, "rev-vdW-DF2": 3219, "PBEsol": 3197}, "range_per_cm": [3327, 3331], "with_anharmonicity_per_cm": 3156, "harmonic_with_D_per_cm": 2434, "normal_intensity_km_per_mol": {"r²SCAN+rVV10": 58, "rev-vdW-DF2": 59, "PBEsol": 76}, "in_plane_intensity_km_per_mol": {"PBEsol": 1500}, "bond_Å": {"r²SCAN+rVV10": 1.027, "rev-vdW-DF2": 1.037, "PBEsol": 1.04}, "force_constant_eV_per_Å2": 37.3, "hydrogen_bond": "2.27 Å from H to N"}, {"assignment": "scissor of NH₂ on Ga", "at": "N97 N100 N103 N106 N109 N112", "modes": 6, "harmonic_per_cm": {"r²SCAN+rVV10": 1554, "rev-vdW-DF2": 1514, "PBEsol": 1489}, "range_per_cm": [1554, 1599], "harmonic_with_D_per_cm": 1143, "normal_intensity_km_per_mol": {"r²SCAN+rVV10": 66, "rev-vdW-DF2": 53, "PBEsol": 58}, "in_plane_intensity_km_per_mol": {"PBEsol": 6.6}}, {"assignment": "bend of NH on three Ga", "at": "N91 N92 N93 N94 N95 N96", "modes": 12, "harmonic_per_cm": {"r²SCAN+rVV10": 1001, "rev-vdW-DF2": 993, "PBEsol": 995}, "range_per_cm": [981, 1060], "harmonic_with_D_per_cm": 749, "normal_intensity_km_per_mol": {"r²SCAN+rVV10": 1.6, "rev-vdW-DF2": 0.6, "PBEsol": 0.3}, "in_plane_intensity_km_per_mol": {"PBEsol": 1700}}, {"assignment": "rock of NH₂ on Ga", "at": "N97 N100 N103 N106 N109 N112", "mixed_with": "wag of NH₂ on Ga (10%)", "modes": 6, "harmonic_per_cm": {"r²SCAN+rVV10": 847, "rev-vdW-DF2": 843, "PBEsol": 838}, "range_per_cm": [847, 856], "harmonic_with_D_per_cm": 618, "normal_intensity_km_per_mol": {"r²SCAN+rVV10": 2.3, "rev-vdW-DF2": 1.6, "PBEsol": 1.8}, "in_plane_intensity_km_per_mol": {"PBEsol": 460}}, {"assignment": "wag of NH₂ on Ga", "at": "N97 N100 N103 N106 N109 N112", "mixed_with": "rock of NH₂ on Ga (9%)", "modes": 6, "harmonic_per_cm": {"r²SCAN+rVV10": 698, "rev-vdW-DF2": 702, "PBEsol": 698}, "range_per_cm": [689, 707], "harmonic_with_D_per_cm": 529, "normal_intensity_km_per_mol": {"r²SCAN+rVV10": 16, "rev-vdW-DF2": 19, "PBEsol": 17}, "in_plane_intensity_km_per_mol": {"PBEsol": 710}}, {"assignment": "Ga–N stretch of NH₂ on Ga", "at": "N97 N100 N103 N106 N109 N112", "share_percent": 79, "mixed_with": "antisymmetric Ga–N stretch of NH on three Ga (20%)", "modes": 6, "harmonic_per_cm": {"r²SCAN+rVV10": 616, "rev-vdW-DF2": 593, "PBEsol": 596}, "range_per_cm": [585, 616], "harmonic_with_D_per_cm": 590, "normal_intensity_km_per_mol": {"r²SCAN+rVV10": 110, "rev-vdW-DF2": 86, "PBEsol": 95}, "in_plane_intensity_km_per_mol": {"PBEsol": 960}, "bond_Å": {"r²SCAN+rVV10": 1.891, "rev-vdW-DF2": 1.904, "PBEsol": 1.894}, "force_constant_eV_per_Å2": 13.5}, {"assignment": "antisymmetric Ga–N stretch of NH on three Ga", "at": "N91 N92 N93 N94 N95 N96", "mixed_with": "Ga–N stretch of NH₂ on Ga (11%)", "coupling_percent": 4, "modes": 11, "harmonic_per_cm": {"r²SCAN+rVV10": 589, "rev-vdW-DF2": 567, "PBEsol": 567}, "range_per_cm": [565, 622], "harmonic_with_D_per_cm": 555, "normal_intensity_km_per_mol": {"r²SCAN+rVV10": 3.4, "rev-vdW-DF2": 12, "PBEsol": 2.8}, "in_plane_intensity_km_per_mol": {"PBEsol": 750}, "bond_Å": {"r²SCAN+rVV10": 1.949, "rev-vdW-DF2": 1.954, "PBEsol": 1.949}, "force_constant_eV_per_Å2": 8.7}], "strongest_left_out_for_their_coupling": ["antisymmetric Ga–N stretch of NH on three Ga", "symmetric Ga–N stretch of NH on three Ga"], "agreement": "rev-vdW-DF2's wavenumbers lie a mean 2.3% below r²SCAN+rVV10's, and it agrees on the order of 8 of 8 pairs of bands 20 to 200 cm⁻¹ apart. PBEsol's wavenumbers lie a mean 2.5% below r²SCAN+rVV10's, and it agrees on the order of 8 of 8 pairs of bands 20 to 200 cm⁻¹ apart.", "positions_Å": "Ga85 -2.30 7.54 16.36; Ga86 6.07 12.09 16.36; Ga87 0.49 9.05 16.36; Ga88 8.86 13.60 16.36; Ga89 3.28 10.57 16.36; Ga90 -5.09 6.02 16.36; N91 -3.22 9.27 16.25; N92 5.15 13.82 16.25; N93 -0.43 10.78 16.25; N94 7.95 15.33 16.25; N95 2.37 12.30 16.25; N96 -6.01 7.75 16.25; N97 -1.99 6.88 18.10; H98 -2.02 7.59 18.83; H99 -2.71 6.20 18.35; N100 6.38 11.43 18.10; H101 6.36 12.14 18.82; H102 5.67 10.75 18.35; N103 0.80 8.39 18.10; H104 0.78 9.10 18.83; H105 0.08 7.71 18.35; N106 9.18 12.94 18.10; H107 8.46 12.26 18.35; H108 9.15 13.65 18.83; N109 3.59 9.91 18.10; H110 3.57 10.62 18.83; H111 2.88 9.23 18.35; N112 -4.78 5.36 18.10; H113 -4.81 6.07 18.83; H114 -5.50 4.68 18.35; H115 -3.40 9.65 17.19; H116 4.97 14.19 17.19; H117 -0.61 11.16 17.19; H118 7.77 15.71 17.19; H119 2.18 12.68 17.19; H120 -6.19 8.13 17.19"}, "run_times": ["r²SCAN+rVV10 relaxation in VASP, after a rough warm-up in PBEsol (144 atoms): 1,727 s on 32 vCPUs (AMD EPYC).", "r²SCAN+rVV10 force constants and dipole derivatives by finite differences in VASP, after a rough warm-up in PBEsol, 2 runs (144 atoms): 5,588 to 7,303 s each on 32 vCPUs (AMD EPYC).", "r²SCAN+rVV10 forces in two fields along the normal in VASP, after a rough warm-up in PBEsol (144 atoms): 840 s on 32 vCPUs (AMD EPYC).", "rev-vdW-DF2 relaxation in VASP, after a rough warm-up in PBEsol (144 atoms): 803 s on 16 vCPUs (AMD EPYC).", "rev-vdW-DF2 force constants and dipole derivatives by finite differences in VASP, after a rough warm-up in PBEsol, 2 runs (144 atoms): 3,012 to 4,207 s each on 16 vCPUs (Intel Xeon).", "rev-vdW-DF2 forces in two fields along the normal in VASP, after a rough warm-up in PBEsol (144 atoms): 973 s on 16 vCPUs (AMD EPYC).", "PBEsol relaxation in VASP, after a rough warm-up in PBEsol (144 atoms): 907 s on 16 vCPUs (Intel Xeon).", "PBEsol force constants and dipole derivatives by finite differences in VASP, after a rough warm-up in PBEsol, 2 runs (144 atoms): 2,332 to 2,719 s each on 16 vCPUs (AMD EPYC).", "PBEsol Born charges by perturbation theory in VASP, after a rough warm-up in PBEsol (144 atoms): 7,403 s on 16 vCPUs (AMD EPYC).", "PBEsol forces in two fields along the normal in VASP, after a rough warm-up in PBEsol (144 atoms): 549 s on 16 vCPUs (Intel Xeon)."]}